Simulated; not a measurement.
{"formula": "AuHf4N2S", "space_group": "P-6m2", "property": "Bader charges", "method": {"name": "r²SCAN, with Bader's analysis of the density", "program": "our DFT code", "known_error": "In our tests on over 100 crystals, our DFT code's and VASP's mean charges of an element differed by 0.01 e in the median, and by about 0.3 e at most, in perchlorates, where our DFT code's match a calculation with all the electrons."}, "notes": ["Sites are numbered by element in the order of the structure's list, and are given only where an element's atoms differ by 0.05 e or more.", "A Bader charge is not an oxidation state: in a salt it's usually smaller, and in an alloy it also counts how the atoms share the space.", "Our own script averages the atoms' charges, and gives any maximum of the density on a bond between two like atoms of a non-metal or metalloid to those atoms.", "Electrons between the atoms, as in an electride, count as an atom's unless the density has a maximum there.", "The values leave out spin–orbit coupling."], "structure": {"cell": {"a": 3.288, "c": 12.872}, "sites": [["Au", "1a", 0, 0, 0], ["Hf", "2g", 0, 0, 0.3599], ["Hf", "2h", "1/3", "2/3", 0.1699], ["N", "2i", "2/3", "1/3", 0.2625], ["S", "1d", "1/3", "2/3", 0.5]], "relaxed_in": "r²SCAN", "starting_structure": "a calculated one from the Open Quantum Materials Database"}, "values": {"mean_charges_e": {"Au": -1.58, "Hf": 1.79, "N": -2.03, "S": -1.51}, "charges_of_unlike_sites_e": {"Hf1": 1.75, "Hf2": 1.82}, "mean_basin_volumes_Å3": {"Au": 25.7, "Hf": 12.7, "N": 12.2, "S": 19.7}}, "ground_state": {"method": "r²SCAN", "program": "our DFT code", "energy_above_hull_meV_per_atom": 106, "magnetic_order": "none"}, "run_times": {"this_property": ["Our DFT code, r²SCAN single point with Bader charges (8 atoms, 900 k-points): 27 s on 4 vCPUs (AMD EPYC)."]}}